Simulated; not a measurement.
{"formula": "Mg2Ir5AlB2", "space_group": "P4/mbm", "property": "surface energy and work function", "of": {"face": "(1 1 0)", "termination": "half a plane of Al, with MgIr2 at 0.96 Å beneath it as cut"}, "method": {"name": "r²SCAN on a slab", "program": "dft", "known_error": "In our r²SCAN tests, work functions were 0.2 eV too low on average and up to 0.7 (37 faces of 16 crystals), and five elements' mean surface energies within 21% of measurement; compounds' are untested."}, "notes": ["The surface stress is rough: in our test on one face of a metal, it went from 0.8 to 1.9 N/m with the mesh and the thickness.", "The cut leaves half of one plane on each side, and a face that ends in a whole plane can have very different values.", "The cut breaks 20.6 Ir–Al (2.57 Å), 20.6 Mg–Ir (2.80 Å), 10.3 Ir–Ir (3.00 Å) and 5.2 Mg–B (2.62 Å) bonds per nm², for the two new faces together.", "The slab is bare and stoichiometric. A learned potential (PET-OMat) chose its cut and starting positions, from which r²SCAN relaxed it. A reconstruction may have been missed, and no other thickness was tried.", "The values leave out spin–orbit coupling."], "values": {"surface_energy_J_per_m2": 2.21, "work_function_eV": 4.35, "tensile_surface_stress_averaged_over_directions_N_per_m": 1.7, "outer_atoms_move_out_from_slab_middle_A": {"Al": -0.22}}, "structure": {"cell": {"a": 9.387, "c": 2.919}, "sites": [["Mg", "4g", 0.1766, 0.6766, 0], ["Ir", "2c", 0, 0.5, 0.5], ["Ir", "8j", 0.0712, 0.2141, 0.5], ["Al", "2a", 0, 0, 0], ["B", "4g", 0.3741, 0.8741, 0]], "relaxed_in": "r²SCAN", "starting_structure": "a calculated one from the Materials Project", "slab": {"atoms": 40, "thickness_A": 13.3, "surface_cell": {"a": 2.92, "b": 13.28, "gamma": 90.0}}}, "ground_state": {"method": "r²SCAN", "program": "dft", "energy_above_hull_meV_per_atom": 0, "magnetic_order": "none"}, "notes_on_the_results": {"notes": ["Another cut of this face gives 2.28 J/m², as the mean of its two sides."]}, "run_times": {"this_property": ["The learned potential PET-OMat, first guess at the structure, which DFT may not use (20 atoms): 7 s on 4 vCPUs (Intel Xeon).", "The learned potential PET-OMat, screening and relaxations of candidate slabs, 3 runs (at most 112 atoms): from 45 s (1 face) to 2.4 min (9 faces) on 16 vCPUs, summing to 4.2 min.", "r²SCAN relaxation in a fixed cell, 3 runs (cell with vacuum): from 53 s (40 atoms, 52 k-points, 5 steps) to 4.2 min (60 atoms, 26 k-points, 8 steps) on 16 vCPUs, summing to 9.0 min.", "r²SCAN single point, 3 runs (cell with vacuum): from 77 s to 2.7 min (both of those: 60 atoms, 57 k-points) on 16 vCPUs, summing to 6.5 min.", "r²SCAN single point, 5 runs: from 80 s (20 atoms, 950 k-points) to 5.0 min (40 atoms, 95 k-points, cell with vacuum) on 4 vCPUs, summing to 15 min.", "r²SCAN relaxation in a fixed cell, 2 runs (40 atoms, 39 k-points, cell with vacuum): 3.0 min (6 steps) and 7.0 min (7 steps) on 4 vCPUs (Intel Xeon 6975P-C).", "Together these used 6.9 vCPU-hours.", "These runs were for 5 cuts of its faces together."]}}